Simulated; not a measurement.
{"formula": "CaGe(BO3)2", "space_group": "C2/c", "property": "effective masses", "method": {"name": "r²SCAN without spin–orbit coupling or phonons, as the bare bands' conductivity masses, averaged over each edge's carriers at 300 K", "program": "The DFT code and BoltzTraP2 26.3.1", "known_error": "We have no test on bands as narrow as its holes', whose masses depend strongly on the functional, and whose real carriers often hop as small polarons, while in our tests the electrons' masses of 12 semiconductors were 8% off HSE06's."}, "notes": ["A carrier's mass is the harmonic mean over directions.", "The distance to the next band is the least at one k-point, among the states within 0.1 eV of the edge.", "Coordinates of k are in the reciprocal axes of the conventional cell.", "The remaining notes are on the crystal's structure and ground state.", "The gap in r²SCAN is typically 20 to 30% too narrow, by our tests."], "values": {"electron_mass_mₑ": 0.7, "electron_masses_by_direction_mₑ": {"at 2° from the normal to the bc plane": 0.54, "along b": 0.72, "at 2° from c": 0.98}, "electron_density_of_states_mass_mₑ": 0.7, "effective_density_of_conduction_states_at_300_K_per_cm3": 1.5e+19, "conduction_bottom_at": "Γ", "distance_to_the_next_conduction_band_eV": 0.36, "hole_mass_mₑ": 4.4, "hole_masses_by_direction_mₑ": {"at 8° from the normal to the bc plane": 2.6, "along b": 4.3, "at 8° from c": 17}, "hole_density_of_states_mass_mₑ": 9.3, "effective_density_of_valence_states_at_300_K_per_cm3": 7.1e+20, "valence_top_at": "near k = (0.68, 0, −0.4)", "distance_to_the_next_valence_band_eV": 0.0}, "structure": {"cell": {"a": 7.962, "b": 8.866, "c": 5.937, "beta": 104.16}, "sites": [["Ca", "4e", 0, 0.1079, 0.25], ["Ge", "4e", 0, 0.6887, 0.25], ["B", "8f", 0.2056, 0.407, 0.2016], ["O", "8f", 0.0924, 0.3073, 0.0689], ["O", "8f", 0.1325, 0.1416, 0.6767], ["O", "8f", 0.1787, 0.4426, 0.7253]], "relaxed_in": "r²SCAN", "starting_structure": "a calculated one from the Alexandria database"}, "ground_state": {"method": "r²SCAN", "program": "dft", "energy_above_hull_meV_per_atom": 54, "magnetic_order": "none"}, "run_times": {"this_property": ["r²SCAN single point with band energies, 5 runs (20 atoms, 50 k-points): from 10 s (bands at 84 k-points) to 29 s (bands at 320 k-points) on 16 vCPUs (AMD EPYC), summing to 88 s.", "r²SCAN single point with band energies (20 atoms, 50 k-points, bands at 1 k-point): 11 s on 4 vCPUs (AMD EPYC).", "BoltzTraP2, band interpolation and Boltzmann transport (20 atoms, 6 bands, 612 irreducible k-points): 7 s on 4 vCPUs (AMD EPYC).", "Together these used 25 vCPU-minutes."]}}